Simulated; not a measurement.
{"step": "Mo(OH)Cl4* → MoOCl4* + H*", "face": "hexagonal MoSi₂(10-11)", "about": "Part of a network of reactions for the thermal atomic layer deposition of MoSi2 on itself. The slab was cut from the crystal at rev-vdW-DF2's lattice (a = 4.612, c = 6.600 Å), and is 6.8 Å thick, with its lowest 45% of atoms held and Si outermost. In rev-vdW-DF2 it had the lowest surface energy, by only 0.7%, of 24 endings of 6 low-index faces that aren't polar, each in its smallest cell, at chemical potentials midway between those of the film's equilibria with its two neighbouring solids. In rev-vdW-DF2's tests of this slab with Cl, CO and an adatom, a finer k-mesh than the energies' moved an energy of adsorption by up to 0.02 eV (1.5%), a wider cell (where the site was the same) by 0.02 eV (1.3%), and more held layers by 0.03 eV (2.0%), where the percentages are of those energies' mean size. The solid MoSi2 of a cycle's reactions is the usual form, against which this one's static energy is +0.028 eV an atom in rev-vdW-DF2. The film is taken to be this form of the crystal, though it may grow in another, or be amorphous.", "method": "Plane-wave PAW DFT in our DFT code. rev-vdW-DF2 made the structures and vibrations, from starts that learned potentials proposed, and r²SCAN+rVV10, optB88-vdW and RPBE are single points on those structures. optB88-vdW is close kin to rev-vdW-DF2, so their agreement shows little, and RPBE has no dispersion, so it binds large fragments too weakly. A star marks what is adsorbed. Each fragment is alone in its cell on a clean face, where a film that grows is crowded and rough. Energies are electronic, with no zero-point energy unless they say so. The slab is Mo18Si42, with its lowest 27 atoms held, in a cell of 1.07 nm² by 22.5 Å, with a dipole correction. Its k-mesh is 2×2 shifted for structures and 3×3 for energies, which are extrapolated from a Gaussian smearing of 0.2 eV. Each energy had a search for lower electronic states. rev-vdW-DF2's also tested for a magnet, and the other methods have spin only where it found one. Wavenumbers are with the slab held still, so by the reduced mass the stretch of a bond to one of its atoms is too low, by up to about half where that atom is much the lighter. Reactants and products are each at their lowest found, and apart, from runs that aren't among those timed here. For a metal complex that any cycle doses, a whole silane, H2, O2, O3 and N2O, that is only among the forms in which it lands from the gas. Atoms count as bonded within 1.22 times the sum of their covalent radii plus 0.1 Å, and hollows of different stacking aren't told apart.", "search": "The learned potential PET-MAD began 18 scans and 40 guesses with the bonds half made, and refined the lowest, which it also tried at 24 other places. Another learned potential climbed from 32 copies of the lowest tops. DFT tried 4 of the lowest paths, and a lower one may exist. Moves between sites and conformers are taken to be faster than the step. One calculator jumped between all these structures, which is the likely cause of any warning on its trajectory's energy.", "known_errors": ["Against 15 barriers of small molecules on Ru, Rh, Ir and NiAl, derived from measurements (three are those of functionals that match molecular beams, one of them RPBE), the mean absolute error was 0.41 eV (46% of the mean size) in rev-vdW-DF2, 0.50 (55%) in r²SCAN+rVV10, 0.35 (39%) in optB88-vdW and 0.16 (18%) in RPBE. On average rev-vdW-DF2 put the 7 from the gas 0.56 eV (77%) too low, the 5 splittings on the surface 0.29 eV (31%) too low and the 3 recombinations 0.28 eV (22%) too high. In rev-vdW-DF2, 29 differences between them of over 0.2 eV (0.87 on average) were 58% off, and 86% had the right sign. So rev-vdW-DF2 missed our pass mark (0.2 eV and 25%, with differences under 50% off and 85% right in sign). RPBE met it. Trends between faces are barely tested. No measured case had a halogen, a precursor or a large ligand, or was on Mo or a silicide.", "In all 26 whole reactions that were checked against tabulated enthalpies (of metal halides, carbonyls and RuO₄), all four methods put the way from the gaseous precursor to the film too far uphill, by a mean 1.6 to 1.9 eV a molecule (47% to 57% of the mean size). Their spread doesn't show this error, and how it's shared among the steps is unknown.", "A random 162 steps were searched again on PET-MAD alone, about three times as hard and from another seed. In rev-vdW-DF2 its top was over 0.1 eV lower (about 14% of a typical barrier) in 24, and that much higher in 11. Only 10 of the lower ones were converged saddles that lead to the products, and those were at most 0.5 eV lower.", "As a test of the program alone, VASP made r²SCAN+rVV10 single points on the same structures for 1099 steps of smaller fragments without spin. Its barriers differed from our DFT code's by a mean 0.004 eV (0.6% of their mean size), and by at most 0.03."], "outcome": "The top is a saddle that was converged on DFT's forces, with a negative curvature along its mode. DFT relaxations from its two sides gave the structures before and after it. Those could stop at 0.05 eV/Å, so either may be a shelf and no true minimum.", "top_above_the_reactants_eV": {"rev-vdW-DF2": 0.89, "r²SCAN+rVV10": 1.03, "optB88-vdW": 0.95, "RPBE": 0.88, "range": "0.15 eV, 16% of their mean size (0.14 eV without RPBE)"}, "reaction_energy_eV": {"rev-vdW-DF2": -0.45, "r²SCAN+rVV10": -0.42, "optB88-vdW": -0.48, "RPBE": -0.44, "range": "0.06 eV, 13% of their mean size (0.06 eV without RPBE)", "signs": "agree"}, "rates": {"about": "By transition-state theory, at kT/h over the highest in free energy of the top and the two sides, with no tunnelling, diffusion or count of equivalent paths. Where two fragments meet, a constant is per site, and is to be multiplied by both coverages. The adsorbate's atoms vibrate harmonically on a rigid slab, with imaginary modes and those under 50 cm⁻¹ raised to that, which understates the entropy of what is loosely bound.", "°C": [200, 300, 400], "forward": {"rev-vdW-DF2_zero_point_change_to_the_top_eV": -0.18, "rev-vdW-DF2_prefactor_over_the_top_at_300_°C_per_s": "9.3e+12", "log10_rate_constant_per_s": {"rev-vdW-DF2": [5.4, 6.8, 7.8], "r²SCAN+rVV10": [3.9, 5.6, 6.7], "optB88-vdW": [4.8, 6.3, 7.3], "RPBE": [5.5, 6.8, 7.8], "range": [1.6, 1.2, 1.1], "range_without_RPBE": [1.5, 1.2, 1.1]}}, "backward": {"rev-vdW-DF2_zero_point_change_to_the_top_eV": -0.07, "rev-vdW-DF2_prefactor_over_the_top_at_300_°C_per_s": "1.1e+13", "log10_rate_constant_per_s": {"rev-vdW-DF2": [-0.5, 1.9, 3.6], "r²SCAN+rVV10": [-1.7, 0.9, 2.8], "optB88-vdW": [-1.5, 1.1, 2.9], "RPBE": [-0.4, 2.0, 3.7], "range": [1.3, 1.1, 0.9], "range_without_RPBE": [1.2, 1.0, 0.8]}}}, "in_rev-vdW-DF2": {"apart": {"Mo(OH)Cl4*": "Mo to 2 Mo and 2 Si; Cl to 1 Si (×2); Cl to 1 Mo and 1 Si; O to 1 Si", "MoOCl4*": "Mo to 2 Mo and 2 Si; Cl to 1 Si (×3); O to 1 Mo and 1 Si", "H*": "H to 1 Mo and 1 Si"}, "along_the_path": {"before": {"eV_against_the_top_on_the_structures_mesh": -0.48, "parting_O6–H7_Å": 0.98, "bonded": "Mo to 1 Mo and 3 Si; Cl to 1 Si (×2); Cl to 1 Mo and 1 Si; O to 1 Si"}, "top": {"eV_against_the_top_on_the_structures_mesh": 0.0, "parting_O6–H7_Å": 1.28, "bonded": "Mo to 1 Mo and 3 Si; Cl to 1 Si (×2); Cl to 1 Mo and 1 Si; O to 2 Si; H to 1 Si"}, "after": {"eV_against_the_top_on_the_structures_mesh": -1.0, "parting_O6–H7_Å": 2.45, "bonded": "Mo to 1 Mo and 3 Si; Cl to 1 Si (×2); Cl to 1 Mo and 1 Si; O to 2 Si; H to 1 Mo and 1 Si"}}, "at_the_top": {"bonds_to_the_slab_Å": {"Mo1–Si(s)": [2.51, 2.56, 2.67], "Mo1–Mo(s)": [3.04], "Cl2–Si(s)": [2.21], "Cl4–Si(s)": [2.3], "Cl5–Si(s)": [2.4], "Cl5–Mo(s)": [2.51], "O6–Si(s)": [1.79, 2.0], "H7–Si(s)": [1.86]}, "own_bonds_Å": {"Mo1–Cl2": 2.55, "Mo1–Cl3": 2.35, "Mo1–Cl4": 2.51, "Mo1–Cl5": 2.48, "Mo1–O6": 2.21}, "bader_charge_e": -2.45, "bader_charges_e": {"Mo1": 1.11, "Cl2": -0.61, "Cl3": -0.52, "Cl4": -0.59, "Cl5": -0.59, "O6": -1.41, "H7": 0.17}, "work_function_eV": {"clean": 5.07, "with_it": 5.58}, "d_band_centre_of_the_bonded_atoms_when_clean_eV": -0.1, "moment_of_the_cell_μB": 0.56, "largest_move_of_a_slab_atom_Å": 0.89, "wavenumbers_cm-1": "1287i 58 73 81 112 138 154 156 165 188 195 222 242 271 285 302 354 395 509 692 1127", "structure_Å": "Mo1 0.00 0.00 1.31; Cl2 0.13 2.42 2.10; Cl3 -0.93 -0.36 3.45; Cl4 2.26 -0.32 2.36; Cl5 -0.01 -2.46 1.07; O6 -2.10 -0.02 0.62; H7 -2.67 1.08 0.28; Mo(s) 0.83 -1.59 -1.14; Si(s) -1.11 0.04 -1.11; Si(s) -0.10 2.15 -0.08; Si(s) 2.20 0.36 0.17; Si(s) -2.13 -3.22 0.23; Si(s) -3.28 -1.27 0.10; Si(s) -4.28 1.26 -0.63"}}, "doubts": ["Some of these results are doubtful; see the notes after them."], "notes_on_the_results": {"doubts": ["Mo(OH)Cl4* moves an atom of the slab by 0.97 Å, so it doesn't simply lie on the face as that was cut.", "The top moves an atom of the slab by 0.89 Å, so it doesn't simply lie on the face as that was cut."]}, "run_times": ["a search for a fragment's poses with the learned potential PET-MAD (67 atoms): 862 s on 16 vCPUs (Intel Xeon).", "a search for a step's saddles with the learned potential PET-MAD (67 atoms): 1,301 s on 16 vCPUs (Intel Xeon).", "rev-vdW-DF2 search for a saddle and its ends in our DFT code, with the learned potential PET-MAD choosing the steps, 2 runs (67 atoms): 1,629 to 1,951 s each on 16 vCPUs (Intel Xeon).", "rev-vdW-DF2 relaxation of a slab in our DFT code (60 atoms): 35 s on 16 vCPUs (Intel Xeon).", "rev-vdW-DF2 single point on a slab in our DFT code, with a search for lower electronic states, 3 runs (60 to 67 atoms): 17 to 202 s each on 16 vCPUs (AMD EPYC).", "r²SCAN+rVV10 single point on a slab in our DFT code, with a search for lower electronic states, 2 runs (60 to 67 atoms): 61 to 327 s each on 16 vCPUs (AMD EPYC, Intel Xeon).", "optB88-vdW single point on a slab in our DFT code, with a search for lower electronic states, 2 runs (60 to 67 atoms): 101 to 250 s each on 16 vCPUs (Intel Xeon).", "RPBE single point on a slab in our DFT code, with a search for lower electronic states, 2 runs (60 to 67 atoms): 34 to 284 s each on 16 vCPUs (Intel Xeon).", "searches for saddles and their ends with a learned potential, and not DFT (67 atoms): 21 s on one shared H100.", "rev-vdW-DF2 force constants of an adsorbate by finite differences in our DFT code, 2 runs (67 atoms): 241 to 265 s each on 16 vCPUs (AMD EPYC)."]}